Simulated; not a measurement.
{"step": "Al(CH3)2Cl* → Al(CH3)2* + Cl*", "face": "θ-CuAl₂(001)", "about": "Part of a network of reactions for the thermal atomic layer deposition of CuAl2 on itself. The slab was cut from the crystal at rev-vdW-DF2's lattice (a = 6.044, c = 4.870 Å), and is 7.1 Å thick, with its lowest 55% of atoms held and Al outermost. In rev-vdW-DF2 it had the lowest surface energy of 29 endings of 9 low-index faces that aren't polar, each in its smallest cell, at chemical potentials midway between those of the film's equilibria with its two neighbouring solids. In rev-vdW-DF2's tests of this slab with Cl, CO and an adatom, a finer k-mesh than the energies' moved an energy of adsorption by up to 0.07 eV (5.8%), a wider cell (where the site was the same) by 0.02 eV (1.8%), and more held layers by 0.10 eV (8.0%), where the percentages are of those energies' mean size. The film is taken to be this form of the crystal, though it may grow in another, or be amorphous.", "method": "Plane-wave PAW DFT in our DFT code. rev-vdW-DF2 made the structures and vibrations, from starts that learned potentials proposed, and r²SCAN+rVV10, optB88-vdW and RPBE are single points on those structures. optB88-vdW is close kin to rev-vdW-DF2, so their agreement shows little, and RPBE has no dispersion, so it binds large fragments too weakly. A star marks what is adsorbed. Each fragment is alone in its cell on a clean face, where a film that grows is crowded and rough. Energies are electronic, with no zero-point energy unless they say so. The slab is Al64Cu24, with its lowest 48 atoms held, in a cell of 1.46 nm² by 25 Å, with a dipole correction. Its k-mesh is 3×3 for structures and 3×3 for energies, which are extrapolated from a Gaussian smearing of 0.2 eV. Each energy had a search for lower electronic states. rev-vdW-DF2's also tested for a magnet, and the other methods have spin only where it found one. Wavenumbers are with the slab held still, so by the reduced mass the stretch of a bond to one of its atoms is too low, by up to about half where that atom is much the lighter. Reactants and products are each at their lowest found, and apart, from runs that aren't among those timed here. For a metal complex that any cycle doses, a whole silane, H2, O2, O3 and N2O, that is only among the forms in which it lands from the gas. Free molecules and solids were relaxed in rev-vdW-DF2 too, in cells and meshes of their own, and each method has one cutoff for them and the slab. Atoms count as bonded within 1.22 times the sum of their covalent radii plus 0.1 Å, and hollows of different stacking aren't told apart.", "search": "The learned potential PET-MAD began 18 scans and 40 guesses with the bonds half made, and refined the lowest, which it also tried at 24 other places. Another learned potential climbed from 32 copies of the lowest tops. DFT tried 3 of the lowest paths, and a lower one may exist. Moves between sites and conformers are taken to be faster than the step. One calculator jumped between all these structures, which is the likely cause of any warning on its trajectory's energy.", "known_errors": ["Against 15 barriers of small molecules on Ru, Rh, Ir and NiAl, derived from measurements (three are those of functionals that match molecular beams, one of them RPBE), the mean absolute error was 0.41 eV (46% of the mean size) in rev-vdW-DF2, 0.50 (55%) in r²SCAN+rVV10, 0.35 (39%) in optB88-vdW and 0.16 (18%) in RPBE. On average rev-vdW-DF2 put the 7 from the gas 0.56 eV (77%) too low, the 5 splittings on the surface 0.29 eV (31%) too low and the 3 recombinations 0.28 eV (22%) too high. In rev-vdW-DF2, 29 differences between them of over 0.2 eV (0.87 on average) were 58% off, and 86% had the right sign. So rev-vdW-DF2 missed our pass mark (0.2 eV and 25%, with differences under 50% off and 85% right in sign). RPBE met it. Trends between faces are barely tested. No measured case had a halogen, a precursor or a large ligand, or was on Mo or a silicide.", "In all 26 whole reactions that were checked against tabulated enthalpies (of metal halides, carbonyls and RuO₄), all four methods put the way from the gaseous precursor to the film too far uphill, by a mean 1.6 to 1.9 eV a molecule (47% to 57% of the mean size). Their spread doesn't show this error, and how it's shared among the steps is unknown.", "A random 162 steps were searched again on PET-MAD alone, about three times as hard and from another seed. In rev-vdW-DF2 its top was over 0.1 eV lower (about 14% of a typical barrier) in 24, and that much higher in 11. Only 10 of the lower ones were converged saddles that lead to the products, and those were at most 0.5 eV lower.", "As a test of the program alone, VASP made r²SCAN+rVV10 single points on the same structures for 1099 steps of smaller fragments without spin. Its barriers differed from our DFT code's by a mean 0.004 eV (0.6% of their mean size), and by at most 0.03."], "outcome": "The top is a saddle that was converged on DFT's forces, with a negative curvature along its mode. DFT relaxations from its two sides gave the structures before and after it. Those could stop at 0.05 eV/Å, so either may be a shelf and no true minimum.", "top_above_the_reactants_eV": {"rev-vdW-DF2": 0.41, "r²SCAN+rVV10": 0.51, "optB88-vdW": 0.42, "RPBE": 0.37, "range": "0.14 eV, 33% of their mean size (0.10 eV without RPBE)"}, "top_above_the_free_molecule_eV": {"rev-vdW-DF2": -0.92, "r²SCAN+rVV10": -0.94, "optB88-vdW": -0.97, "RPBE": -0.2, "range": "0.77 eV, 102% of their mean size (0.05 eV without RPBE)", "signs": "agree"}, "reaction_energy_eV": {"rev-vdW-DF2": 0.34, "r²SCAN+rVV10": 0.33, "optB88-vdW": 0.38, "RPBE": 0.33, "range": "0.05 eV, 14% of their mean size (0.05 eV without RPBE)", "signs": "agree"}, "rates": {"about": "By transition-state theory, at kT/h over the highest in free energy of the top and the two sides, with no tunnelling, diffusion or count of equivalent paths. Where two fragments meet, a constant is per site, and is to be multiplied by both coverages. The adsorbate's atoms vibrate harmonically on a rigid slab, with imaginary modes and those under 50 cm⁻¹ raised to that, which understates the entropy of what is loosely bound.", "°C": [200, 300, 400], "forward": {"rev-vdW-DF2_zero_point_change_to_the_top_eV": -0.02, "rev-vdW-DF2_prefactor_over_the_top_at_300_°C_per_s": "1.6e+12", "log10_rate_constant_per_s": {"rev-vdW-DF2": [8.1, 8.8, 9.3], "r²SCAN+rVV10": [7.0, 8.0, 8.6], "optB88-vdW": [8.0, 8.8, 9.3], "RPBE": [8.5, 9.2, 9.6], "range": [1.5, 1.2, 1.0], "range_without_RPBE": [1.1, 0.8, 0.7]}}, "backward": {"rev-vdW-DF2_zero_point_change_to_the_top_eV": -0.01, "rev-vdW-DF2_prefactor_over_the_top_at_300_°C_per_s": "3.6e+12", "log10_rate_constant_per_s": {"rev-vdW-DF2": [11.9, 12.0, 12.1], "r²SCAN+rVV10": [10.8, 11.1, 11.3], "optB88-vdW": [12.3, 12.4, 12.4], "RPBE": [12.3, 12.3, 12.4], "range": [1.5, 1.3, 1.1], "range_without_RPBE": [1.5, 1.3, 1.1]}}, "from_the_gas": {"about": "Of an ideal gas that is trapped at every collision, and then either leaves or takes this step, on 15 sites a nm².", "collisions_per_site_and_s_at_10_Pa": [8400.0, 7600.0, 7000.0], "log10_chance_per_collision": {"rev-vdW-DF2": [0.0, 0.0, 0.0], "r²SCAN+rVV10": [0.0, 0.0, 0.0], "optB88-vdW": [0.0, 0.0, 0.0], "RPBE": [-3.3, -3.5, -3.6], "range": [3.3, 3.5, 3.6], "range_without_RPBE": [0.0, 0.0, 0.0]}}}, "in_rev-vdW-DF2": {"apart": {"Al(CH3)2Cl*": "Al to 2 Al; Cl to 1 Al", "Al(CH3)2*": "Al to 4 Al and 1 Cu; C to 1 Al", "Cl*": "Cl to 1 Al"}, "along_the_path": {"before": {"eV_against_the_top_on_the_structures_mesh": -0.15, "parting_Al1–Cl10_Å": 2.38, "bonded": "Al to 2 Al; C to 1 Al; Cl to 1 Al"}, "top": {"eV_against_the_top_on_the_structures_mesh": 0.0, "parting_Al1–Cl10_Å": 3.04, "bonded": "Al to 3 Al; C to 1 Al; Cl to 1 Al"}, "after": {"eV_against_the_top_on_the_structures_mesh": -0.08, "parting_Al1–Cl10_Å": 4.04, "bonded": "Al to 3 Al; C to 1 Al; Cl to 1 Al"}}, "at_the_top": {"bonds_to_the_slab_Å": {"Al1–Al(s)": [2.56, 2.72, 3.09], "C2–Al(s)": [2.27], "Cl10–Al(s)": [2.26]}, "own_bonds_Å": {"Al1–C2": 2.1, "Al1–C6": 1.97}, "bader_charge_e": -1.23, "bader_charges_e": {"Al1": 1.17, "C2": -0.93, "C6": -0.71, "Cl10": -0.84}, "work_function_eV": {"clean": 4.06, "with_it": 4.19}, "largest_move_of_a_slab_atom_Å": 0.44, "wavenumbers_cm-1": "82i 62 66 74 82 98 145 152 174 195 237 265 441 501 604 620 628 673 1167 1198 1359 1379 1394 1403 2864 2917 2930 2994 3005 3016", "structure_Å": "Al1 0.00 0.00 2.25; C2 -0.18 2.08 2.50; H3 -0.43 3.06 2.04; H4 -1.06 1.92 3.16; H5 0.71 2.26 3.12; C6 0.65 -0.65 3.99; H7 1.49 -0.04 4.37; H8 1.00 -1.69 3.92; H9 -0.16 -0.62 4.74; Cl10 -3.01 -0.26 2.55; Al(s) 2.10 -0.04 -0.01; Al(s) -0.67 -1.23 0.12; Al(s) 0.18 1.85 0.27; Al(s) -3.64 -0.20 0.38"}}, "run_times": ["a search for a fragment's poses with the learned potential PET-MAD (98 atoms): 1,244 s on 16 vCPUs (AMD EPYC).", "a search for a step's saddles with the learned potential PET-MAD (98 atoms): 1,602 s on 16 vCPUs (AMD EPYC).", "rev-vdW-DF2 search for a saddle and its ends in our DFT code, with the learned potential PET-MAD choosing the steps (98 atoms): 1,295 s on 16 vCPUs (AMD EPYC).", "rev-vdW-DF2 relaxation of a slab in our DFT code (88 atoms): 45 s on 16 vCPUs (AMD EPYC).", "rev-vdW-DF2 single point on a slab in our DFT code, with a search for lower electronic states, 3 runs (88 to 98 atoms): 29 to 353 s each on 16 vCPUs (AMD EPYC).", "r²SCAN+rVV10 single point on a slab in our DFT code, with a search for lower electronic states, 2 runs (88 to 98 atoms): 112 to 218 s each on 16 vCPUs (AMD EPYC).", "optB88-vdW single point on a slab in our DFT code, with a search for lower electronic states, 2 runs (88 to 98 atoms): 32 to 87 s each on 16 vCPUs (AMD EPYC).", "RPBE single point on a slab in our DFT code, with a search for lower electronic states, 2 runs (88 to 98 atoms): 34 to 46 s each on 16 vCPUs (AMD EPYC).", "searches for saddles and their ends with a learned potential, and not DFT (98 atoms): 29 s on one shared H100.", "rev-vdW-DF2 force constants of an adsorbate by finite differences in our DFT code, 2 runs (98 atoms): 895 to 1,049 s each on 16 vCPUs (AMD EPYC)."]}